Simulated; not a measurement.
{"formula": "Li4TlMn3Cl12", "space_group": "P1", "property": "orbital make-up of the electronic states", "method": {"name": "r²SCAN+U+rVV10 (U = 1.7 eV on Mn), with Löwdin's projections of the states", "program": "our DFT code", "known_error": "In our tests on eleven compounds of Cr to Ni, VASP's U, which acts on other orbitals than our DFT code's, gave the d states 1 to 9 points more of the valence edge, in one made the lowest empty state another band's, and moved the d states' centre up by up to 0.4 eV and the anion's p down by up to 0.6 in the five where those were compared, while another choice of orbitals often changes a share by 10 to 60% of itself."}, "notes": ["Our DFT code projects the states on free atoms' orbitals, made orthogonal by Löwdin's method, and our own script averages over energy, so counts and shares are approximate.", "A shell's centre is the mean energy of the middle 80% of its filled states, over all its element's atoms, and its marks are the means around their 10% and 90% points. Its count includes its share of the bonds, so a formally empty shell has one too.", "Energies are from the valence-band top, and states are counted down to −12 eV, or −17 for Tl 6s, Tl 6p and Cl 3p. A shell may have gaps between its marks, so its centre is a mean and needn't be a level. Weight in a distant band can pull a mark far out, and the centre too.", "The U lowers the filled states of the shell that it acts on and raises the empty ones, so these figures depend on its size.", "The shares of the highest filled and the lowest empty state are means over any states that are degenerate with them. Those within 0.3 eV can differ, since a flatter band nearby can outweigh that state.", "The rest of the states lies in shells that aren't named, such as most elements' outer s, or in no orbital, as between the atoms. Most metals' empty p shells aren't projected on, so their neighbours' counts and shares take in part of that weight.", "These states are calculated without spin–orbit coupling, which would split Tl 6p.", "The remaining notes are on the crystal's structure and ground state.", "In our tests on five chlorides and bromides, the gap in r²SCAN with a U was up to 1.5 eV too narrow.", "r²SCAN+U+rVV10 can choose the wrong magnetic order, or give one to a crystal that really has none.", "With a U, an order of the d orbitals can distort a crystal far more than it really does."], "caution": "The crystal's structure or ground state is in some doubt; see the notes after the results.", "structure": {"cell": {"a": 7.988, "b": 8.203, "c": 8.244, "alpha": 108.91, "beta": 105.65, "gamma": 109}, "sites": [["Li", "1a", 0, 0, 0], ["Li", "1a", 0.1279, 0.4109, 0.4778], ["Li", "1a", 0.4485, 0.3588, 0.9657], ["Li", "1a", 0.7321, 0.1507, 0.866], ["Tl", "1a", 0.0038, 0.848, 0.4691], ["Mn", "1a", 0.1576, 0.5854, 0.0652], ["Mn", "1a", 0.5331, 0.0469, 0.1712], ["Mn", "1a", 0.6841, 0.4471, 0.6409], ["Cl", "1a", 0.0189, 0.5654, 0.7062], ["Cl", "1a", 0.0903, 0.2394, 0.8992], ["Cl", "1a", 0.2046, 0.931, 0.1787], ["Cl", "1a", 0.2465, 0.6428, 0.3902], ["Cl", "1a", 0.3684, 0.3317, 0.628], ["Cl", "1a", 0.4139, 0.0247, 0.8517], ["Cl", "1a", 0.4916, 0.707, 0.0882], ["Cl", "1a", 0.5873, 0.3933, 0.3035], ["Cl", "1a", 0.6566, 0.1366, 0.542], ["Cl", "1a", 0.7177, 0.7562, 0.7296], ["Cl", "1a", 0.7989, 0.4856, 0.9912], ["Cl", "1a", 0.8735, 0.1426, 0.2005]], "relaxed_in": "r²SCAN+U+rVV10 (U = 1.7 eV on Mn)", "starting_structure": "a calculated one from the Alexandria database"}, "values": {"filled_shells": {"Tl 6s": {"electrons_per_atom": 2.0, "centre_eV": -3.28, "lower_mark_eV": -4.7, "upper_mark_eV": -0.9}, "Tl 6p": {"electrons_per_atom": 0.7, "centre_eV": null, "lower_mark_eV": null, "upper_mark_eV": -1.0}, "Mn 3d": {"electrons_per_atom": 5.1, "centre_eV": -3.1, "lower_mark_eV": -4.8, "upper_mark_eV": -0.7}, "Cl 3p": {"electrons_per_atom": 5.6, "centre_eV": -2.32, "lower_mark_eV": -4.1, "upper_mark_eV": -1.0}}, "shares_within_0.3_eV_of_the_valence_band_top_percent": {"Cl 3p": 63, "Mn 3d": 34, "Tl 6s": 1, "the rest": 2}, "shares_within_0.3_eV_of_the_conduction_band_bottom_percent": {"Cl 3p": 59, "Mn 3d": 38, "the rest": 3}, "shares_of_the_highest_filled_state_percent": {"Cl 3p": 65, "Mn 3d": 33, "the rest": 2}, "shares_of_the_lowest_empty_state_percent": {"Cl 3p": 58, "Mn 3d": 39, "the rest": 3}, "other_spins_edge_below_the_valence_band_top_eV": 0.01, "other_spins_edge_above_the_conduction_band_bottom_eV": 2.75, "top_and_bottom_have_opposite_spins": false}, "ground_state": {"method": "r²SCAN+U+rVV10", "program": "our DFT code", "energy_above_hull_meV_per_atom": 56, "magnetic_order": "ferrimagnetic"}, "notes_on_the_results": {"notes": ["Part of Tl 6p lies far down, among the s bands, which pull its lower mark down to −14.7 eV, and can pull its centre too, which comes out at −4.80 eV, so neither is given as a value.", "The remaining notes are on the crystal's structure and ground state.", "The crystal's relaxation began in space group R32 with 20 atoms in the primitive cell, and didn't keep that symmetry.", "Against the structure on which the magnetic orders were first compared, the lowest one's relaxation strains the crystal by up to 7.2% and shifts atoms by up to 1.63 Å.", "The electrons with a U may settle in several states, and this is the lowest that a search found in this cell."]}, "run_times": {"this_property": ["Our DFT code, r²SCAN+U+rVV10 single point with density of states (40 atoms, 48 k-points, 224-point k-mesh for the density of states, spin-polarised): 28 min on 16 vCPUs (Intel Xeon)."]}}